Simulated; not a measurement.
{"material": "I4/m Nb₅Te₄(110) on Pnma GeSe(100)", "family": "metals on semiconductors and insulators", "design": {"substrate": "GeSe", "film": "Nb5Te4", "fit": 1}, "method": "One abrupt interface between two stoichiometric slabs in vacuum, at 0 K, with the film strained to the substrate. Indices are on the axes of each space group's standard setting. Each crystal was relaxed beforehand in r²SCAN+rVV10 in VASP. The learned potential PET-MAD ranked its faces and endings, and with D3 chose the arrangement, and but for magnetic metals and some other magnets set the film's thinning and inner displacements and each slab's far face, which DFT holds as they are. r²SCAN+rVV10 in our DFT code (PAW, 480 eV, dipole correction) relaxed up to 6 Å on each side of the interface, and the same atoms of each slab alone, for up to three pairs of endings. The values are those of the pair with the highest work of separation less the cost of its two cuts, which is the potential's less what the bare slabs gain in DFT. Band edges are those of the unstrained bulk crystals in HSE06, plus any spin–orbit shift from r²SCAN in VASP, lined up by the atoms' potentials in each slab's middle, and followed to the interface along any field there.", "check_against_measurements": {"summary": "The barriers were compared with published measurements on 249 pairs, whatever face was measured and with a pair's two barriers related by its measured gap, and were 0.45 eV off for electrons and 0.53 for holes (root mean square), with the largest misses on wide gaps. Their differences between two substrates under one metal beat predicting none, though for electrons only narrowly without the gaps of over 5 eV, but those between two metals on one substrate didn't: they were 0.44 eV off against 0.38, though 70% of those measured at 0.2 eV or more had the right sign. The works were compared with those of 62 pairs, mostly from liquid drops on ceramics or glass and then raised by 28% (the median by which the solid metals' calculated surface energies exceed their liquids' measured surface tensions), and were 0.76 J/m² too high on average, most of all on nitrides, SiC and diamond, and their differences were worse than predicting none (1.04 against 0.54 J/m²). The dipole is unchecked. Where two metals' barriers were calculated to differ by 0.65 eV or more, the measured difference was typically a third of that, so a ranking of metals is the calculation's, and may not hold in real contacts. The 25 electron barriers that were calculated at 0.6 eV or less, with 1.5 eV or more for holes, were 0.5 eV too low on average. About a fifth of the library was added after this comparison: most of its magnets, ordered alloys and semimetals, every crystal of over 24 atoms, and those with Pr, Nd or a noble gas. Eleven electron barriers with those metals, seven of them Cr's, were then 0.77 eV off, or 0.43 without Cr on BN, which was 2.2 eV too low. Three more were stopped unfinished.", "properties": {"electron barrier": {"bar": "missed, with an error in a change of substrate of 0.63 eV, against a bar of 0.40 and 1.31 for predicting no change", "least_change_taken_as_resolved": "0.65 eV"}, "hole barrier": {"bar": "missed, with an error in a change of substrate of 0.80 eV, against a bar of 0.40 and 1.71 for predicting no change", "least_change_taken_as_resolved": "0.8 eV"}}, "failed": {"a barrier's change between two metals on one substrate": "an error of 0.44 eV, against a bar of 0.40 and 0.38 for predicting no change", "work of separation": "an error in a change of 1.04 J/m², against a bar of 0.45 and 0.54 for predicting no change"}}, "known_limit": "Against measurements of liquid metals on crystals with a gap, this method's works of separation did worse than predicting no change. They are those of ideal, clean faces, and can be many times the measured ones, above all on diamond, SiC and nitrides.", "warnings": ["Nothing tests how far the two crystals would react in time, or whether this interface could be grown. Other faces, endings or oxygen contents can give very different values."], "caution": "Some of these results are doubtful; see the notes after them.", "substrate": {"formula": "GeSe", "space_group": "Pnma", "lattice_lengths_A": [10.904, 3.785, 4.571], "face": "(100)", "cells_in_the_ending": 1, "outer_planes_before_relaxing": "GeSe, GeSe at 2.6 Å", "on_the_relaxed_bare_face": "each element's outermost atom lies at a depth of 0.0 Å for Ge and 0.2 Å for Se", "hse06_gap_eV": 1.33, "r2scan_rvv10_gap_without_spin_orbit_coupling_eV": 1.04, "spin_orbit_coupling_included": true, "bare_ionisation_energy_eV": 4.96, "bare_electron_affinity_eV": 3.63}, "film": {"formula": "Nb5Te4", "space_group": "I4/m", "lattice_lengths_A": [10.336, 10.336, 3.685], "face": "(110)", "cells_in_the_ending": 1, "outer_planes_before_relaxing": "NbTe, Te at 0.9 Å, Nb at 2.0 Å, Nb at 2.5 Å", "on_the_relaxed_bare_face": "each element's outermost atom lies at a depth of 0.0 Å for Te and 1.0 Å for Nb", "note": "The lattice lengths are the unstrained crystal's, and the bare levels the strained film's.", "bare_work_function_eV": 4.02}, "fit": "4 cells of Nb₅Te₄(110) on 6 of GeSe(100), with [1-13] along [001], in 103.8 Å² and 192 atoms; the film is strained by +0.2% and −3.8% in the plane and +1.7% along its normal", "values": {"electron_barrier_eV": 0.55, "hole_barrier_eV": 0.78, "work_of_separation_J_per_m2": 0.4, "shortest_distance_across_A": 2.94, "interface_dipole_eV": -0.16}, "standard_errors": {}, "definitions": {"electron_barrier_eV": "The substrate's conduction edge less the Fermi level.", "hole_barrier_eV": "The Fermi level less the substrate's valence edge.", "work_of_separation_J_per_m2": "The energy to part the interface into two relaxed slabs, with the film still strained.", "shortest_distance_across_A": "The shortest distance between an atom of the substrate and one of the film.", "interface_dipole_eV": "How far joining raises the film's levels against the substrate's, from where a common vacuum level puts them."}, "search": ["the learned potential PET-MAD, with D3's dispersion, relaxed 32 placings, and has a work of separation of 0.47 J/m² for this one", "GeSe ends, before relaxing and in one cell of its face, in GeSe, GeSe at 2.6 Å", "Nb₅Te₄ ends, before relaxing and in one cell of its face, in NbTe, Te at 0.9 Å, Nb at 2.0 Å, Nb at 2.5 Å"], "other_endings": [], "bonding": "shortest distance across 2.94 Å (Nb–Ge, the film's atom first); contacts within 1.17 times their covalent radii and 0.7 Å of both atoms' shortest: Nb–Ge 1.9 per nm² at 2.94–2.97 Å, Nb–Se 1.0 per nm² at 3.09 Å", "structure": {"cell_A": [[0.0, 9.142, 0.0], [-11.356, 0.0, 0.0], [0.0, 0.0, 53.76]], "symbols": "Ge Se Se Ge Ge Se Se Ge Ge Se Se Ge Ge Se Se Ge Ge Se Se Ge Ge Se Se Ge Ge Se Se Ge Ge Se Se Ge Ge Se Se Ge Ge Se Se Ge Ge Se Se Ge Ge Se Se Ge Ge Se Se Ge Ge Se Se Ge Ge Se Se Ge Ge Se Se Ge Ge Se Se Ge Ge Se Se Ge Ge Se Se Ge Ge Se Se Ge Ge Se Se Ge Ge Se Se Ge Ge Se Se Ge Ge Se Se Ge Ge Se Se Ge Ge Se Se Ge Ge Se Se Ge Ge Se Se Ge Ge Se Se Ge Ge Se Se Ge Te Nb Te Nb Nb Nb Te Nb Te Te Nb Te Nb Nb Nb Te Nb Te Te Nb Te Nb Nb Nb Te Nb Te Te Nb Te Nb Nb Nb Te Nb Te Te Nb Te Nb Nb Nb Te Nb Te Te Nb Te Nb Nb Nb Te Nb Te Te Nb Te Nb Nb Nb Te Nb Te Te Nb Te Nb Nb Nb Te Nb Te", "substrate_atoms": 120, "positions_from_the_learned_potential_A": [[-4.74, 2.82, 6.87], [-6.63, 4.54, 7.08], [-4.73, 2.26, 9.34], [-6.63, 0.55, 9.55], [-4.73, 4.04, 12.38], [-6.62, 2.34, 12.65], [-4.73, 0.05, 14.88], [-6.62, 1.75, 15.15], [-4.73, 2.82, 17.83], [-6.62, 4.52, 18.1], [-4.73, 2.23, 20.33], [-6.62, 0.53, 20.6], [-4.73, 4.04, 23.29], [-6.62, 2.34, 23.55], [-4.73, 0.05, 25.78], [-6.62, 1.75, 26.05], [-4.78, 2.9, 28.62], [-6.62, 4.53, 29.41], [-4.71, 2.12, 31.02], [-6.55, 0.4, 31.53], [-4.74, 7.39, 6.87], [-6.63, 9.11, 7.08], [-4.73, 6.83, 9.34], [-6.63, 5.12, 9.55], [-4.73, 8.61, 12.38], [-6.62, 6.91, 12.65], [-4.73, 4.62, 14.88], [-6.62, 6.33, 15.15], [-4.73, 7.39, 17.83], [-6.62, 9.09, 18.1], [-4.73, 6.81, 20.33], [-6.62, 5.1, 20.6], [-4.73, 8.61, 23.29], [-6.62, 6.91, 23.55], [-4.73, 4.62, 25.78], [-6.62, 6.33, 26.05], [-4.73, 7.32, 28.74], [-6.68, 8.99, 29.06], [-4.57, 6.94, 31.3], [-6.25, 5.23, 31.91], [-0.95, 2.82, 6.87], [-2.84, 4.54, 7.08], [-0.95, 2.26, 9.34], [-2.84, 0.55, 9.55], [-0.95, 4.04, 12.38], [-2.84, 2.34, 12.65], [-0.95, 0.05, 14.88], [-2.84, 1.75, 15.15], [-0.95, 2.82, 17.83], [-2.84, 4.52, 18.1], [-0.95, 2.23, 20.33], [-2.84, 0.53, 20.6], [-0.95, 4.04, 23.29], [-2.84, 2.34, 23.55], [-0.95, 0.05, 25.78], [-2.84, 1.75, 26.05], [-0.94, 2.77, 28.95], [-2.81, 4.51, 28.97], [-1.08, 2.3, 31.61], [-2.89, 0.42, 31.31], [-0.95, 7.39, 6.87], [-2.84, 9.11, 7.08], [-0.95, 6.83, 9.34], [-2.84, 5.12, 9.55], [-0.95, 8.61, 12.38], [-2.84, 6.91, 12.65], [-0.95, 4.62, 14.88], [-2.84, 6.33, 15.15], [-0.95, 7.39, 17.83], [-2.84, 9.09, 18.1], [-0.95, 6.81, 20.33], [-2.84, 5.1, 20.6], [-0.95, 8.61, 23.29], [-2.84, 6.91, 23.55], [-0.95, 4.62, 25.78], [-2.84, 6.33, 26.05], [-0.83, 7.35, 28.81], [-2.77, 9.02, 28.86], [-0.94, 6.64, 31.26], [-2.85, 5.01, 31.46], [-8.52, 2.82, 6.87], [-10.41, 4.54, 7.08], [-8.52, 2.26, 9.34], [-10.41, 0.55, 9.55], [-8.52, 4.04, 12.38], [-10.41, 2.34, 12.65], [-8.52, 0.05, 14.88], [-10.41, 1.75, 15.15], [-8.52, 2.82, 17.83], [-10.41, 4.52, 18.1], [-8.52, 2.23, 20.33], [-10.41, 0.53, 20.6], [-8.52, 4.04, 23.29], [-10.41, 2.34, 23.55], [-8.52, 0.05, 25.78], [-10.41, 1.75, 26.05], [-8.46, 2.75, 28.98], [-10.35, 4.43, 29.11], [-8.52, 2.1, 31.49], [-10.54, 0.67, 32.0], [-8.52, 7.39, 6.87], [-10.41, 9.11, 7.08], [-8.52, 6.83, 9.34], [-10.41, 5.12, 9.55], [-8.52, 8.61, 12.38], [-10.41, 6.91, 12.65], [-8.52, 4.62, 14.88], [-10.41, 6.33, 15.15], [-8.52, 7.39, 17.83], [-10.41, 9.09, 18.1], [-8.52, 6.81, 20.33], [-10.41, 5.1, 20.6], [-8.52, 8.61, 23.29], [-10.41, 6.91, 23.55], [-8.52, 4.62, 25.78], [-10.41, 6.33, 26.05], [-8.55, 7.34, 29.21], [-10.42, 9.06, 29.54], [-8.3, 6.69, 31.87], [-10.41, 4.89, 31.59], [-1.71, 3.4, 46.89], [-10.05, 7.53, 46.12], [-1.4, 7.02, 45.98], [-2.81, 4.97, 44.69], [-2.75, 2.07, 44.11], [-11.22, 6.03, 43.75], [-1.25, 3.98, 42.5], [-3.92, 3.54, 41.89], [-0.96, 7.56, 41.64], [-3.16, 4.47, 39.39], [-0.21, 8.5, 39.14], [-0.05, 5.77, 38.57], [-1.49, 3.75, 37.29], [-1.33, 0.81, 36.89], [-1.36, 7.03, 36.41], [-2.75, 4.99, 35.0], [-2.41, 2.17, 34.77], [-10.9, 6.44, 34.36], [-4.55, 5.68, 46.89], [-1.53, 0.67, 46.12], [-4.24, 0.16, 45.98], [-5.65, 7.25, 44.69], [-5.59, 4.36, 44.11], [-2.7, 8.31, 43.75], [-4.09, 6.27, 42.5], [-6.76, 5.82, 41.89], [-3.8, 0.7, 41.64], [-6.0, 6.76, 39.39], [-3.05, 1.64, 39.14], [-2.88, 8.06, 38.54], [-4.24, 5.99, 37.26], [-4.24, 3.16, 36.83], [-4.07, 0.28, 36.35], [-5.51, 7.42, 35.11], [-5.54, 4.71, 34.67], [-2.37, 8.58, 34.2], [-7.39, 7.97, 46.89], [-4.37, 2.96, 46.12], [-7.08, 2.45, 45.98], [-8.49, 0.4, 44.69], [-8.43, 6.64, 44.11], [-5.54, 1.46, 43.75], [-6.93, 8.55, 42.5], [-9.6, 8.11, 41.89], [-6.64, 2.99, 41.64], [-8.84, 9.04, 39.39], [-5.89, 3.93, 39.14], [-5.7, 1.2, 38.52], [-7.14, 8.3, 37.29], [-7.03, 5.4, 36.86], [-7.0, 2.49, 36.39], [-8.36, 0.44, 35.03], [-8.16, 6.78, 34.71], [-5.17, 1.93, 34.29], [-10.23, 1.11, 46.89], [-7.21, 5.25, 46.12], [-9.92, 4.73, 45.98], [-11.32, 2.68, 44.69], [-11.27, 8.93, 44.11], [-8.38, 3.74, 43.75], [-9.77, 1.7, 42.5], [-1.08, 1.25, 41.89], [-9.48, 5.27, 41.64], [-0.32, 2.19, 39.39], [-8.73, 6.21, 39.14], [-8.55, 3.48, 38.56], [-9.9, 1.4, 37.29], [-9.91, 7.72, 36.86], [-9.81, 4.86, 36.45], [-11.16, 2.82, 35.18], [-11.08, 0.09, 34.71], [-8.17, 4.0, 34.32]], "relaxed_positions_A": [[-4.74, 2.82, 6.87], [-6.63, 4.54, 7.08], [-4.73, 2.26, 9.34], [-6.63, 0.55, 9.55], [-4.73, 4.04, 12.38], [-6.62, 2.34, 12.65], [-4.73, 0.05, 14.88], [-6.62, 1.75, 15.15], [-4.73, 2.82, 17.83], [-6.62, 4.52, 18.1], [-4.73, 2.23, 20.33], [-6.62, 0.53, 20.6], [-4.73, 4.04, 23.29], [-6.62, 2.34, 23.55], [-4.73, 0.05, 25.78], [-6.62, 1.75, 26.05], [-4.78, 2.87, 28.62], [-6.6, 4.49, 29.35], [-4.7, 2.12, 31.03], [-6.55, 0.39, 31.46], [-4.74, 7.39, 6.87], [-6.63, 9.11, 7.08], [-4.73, 6.83, 9.34], [-6.63, 5.12, 9.55], [-4.73, 8.61, 12.38], [-6.62, 6.91, 12.65], [-4.73, 4.62, 14.88], [-6.62, 6.33, 15.15], [-4.73, 7.39, 17.83], [-6.62, 9.09, 18.1], [-4.73, 6.81, 20.33], [-6.62, 5.1, 20.6], [-4.73, 8.61, 23.29], [-6.62, 6.91, 23.55], [-4.73, 4.62, 25.78], [-6.62, 6.33, 26.05], [-4.71, 7.34, 28.7], [-6.66, 8.99, 28.99], [-4.58, 6.97, 31.24], [-6.29, 5.27, 31.92], [-0.95, 2.82, 6.87], [-2.84, 4.54, 7.08], [-0.95, 2.26, 9.34], [-2.84, 0.55, 9.55], [-0.95, 4.04, 12.38], [-2.84, 2.34, 12.65], [-0.95, 0.05, 14.88], [-2.84, 1.75, 15.15], [-0.95, 2.82, 17.83], [-2.84, 4.52, 18.1], [-0.95, 2.23, 20.33], [-2.84, 0.53, 20.6], [-0.95, 4.04, 23.29], [-2.84, 2.34, 23.55], [-0.95, 0.05, 25.78], [-2.84, 1.75, 26.05], [-0.91, 2.79, 28.91], [-2.82, 4.5, 28.97], [-1.02, 2.35, 31.48], [-2.84, 0.44, 31.23], [-0.95, 7.39, 6.87], [-2.84, 9.11, 7.08], [-0.95, 6.83, 9.34], [-2.84, 5.12, 9.55], [-0.95, 8.61, 12.38], [-2.84, 6.91, 12.65], [-0.95, 4.62, 14.88], [-2.84, 6.33, 15.15], [-0.95, 7.39, 17.83], [-2.84, 9.09, 18.1], [-0.95, 6.81, 20.33], [-2.84, 5.1, 20.6], [-0.95, 8.61, 23.29], [-2.84, 6.91, 23.55], [-0.95, 4.62, 25.78], [-2.84, 6.33, 26.05], [-0.84, 7.33, 28.76], [-2.76, 9.03, 28.77], [-0.95, 6.66, 31.22], [-2.88, 5.04, 31.45], [-8.52, 2.82, 6.87], [-10.41, 4.54, 7.08], [-8.52, 2.26, 9.34], [-10.41, 0.55, 9.55], [-8.52, 4.04, 12.38], [-10.41, 2.34, 12.65], [-8.52, 0.05, 14.88], [-10.41, 1.75, 15.15], [-8.52, 2.82, 17.83], [-10.41, 4.52, 18.1], [-8.52, 2.23, 20.33], [-10.41, 0.53, 20.6], [-8.52, 4.04, 23.29], [-10.41, 2.34, 23.55], [-8.52, 0.05, 25.78], [-10.41, 1.75, 26.05], [-8.45, 2.77, 28.87], [-10.33, 4.48, 29.06], [-8.51, 2.08, 31.35], [-10.54, 0.67, 31.96], [-8.52, 7.39, 6.87], [-10.41, 9.11, 7.08], [-8.52, 6.83, 9.34], [-10.41, 5.12, 9.55], [-8.52, 8.61, 12.38], [-10.41, 6.91, 12.65], [-8.52, 4.62, 14.88], [-10.41, 6.33, 15.15], [-8.52, 7.39, 17.83], [-10.41, 9.09, 18.1], [-8.52, 6.81, 20.33], [-10.41, 5.1, 20.6], [-8.52, 8.61, 23.29], [-10.41, 6.91, 23.55], [-8.52, 4.62, 25.78], [-10.41, 6.33, 26.05], [-8.53, 7.29, 29.14], [-10.41, 9.0, 29.47], [-8.38, 6.68, 31.74], [-10.44, 4.92, 31.57], [-1.72, 3.43, 47.01], [-10.05, 7.56, 46.24], [-1.41, 7.05, 46.1], [-2.81, 5.0, 44.81], [-2.76, 2.1, 44.22], [-11.22, 6.06, 43.87], [-1.26, 4.01, 42.62], [-3.93, 3.57, 42.01], [-0.97, 7.59, 41.76], [-3.17, 4.5, 39.5], [-0.22, 8.53, 39.25], [-0.04, 5.82, 38.51], [-1.54, 3.76, 37.38], [-1.32, 0.88, 37.04], [-1.43, 7.22, 36.4], [-2.81, 5.0, 35.08], [-2.44, 2.09, 34.87], [-10.91, 6.46, 34.4], [-4.56, 5.71, 47.01], [-1.53, 0.7, 46.24], [-4.25, 0.19, 46.1], [-5.65, 7.28, 44.81], [-5.6, 4.39, 44.22], [-2.71, 8.34, 43.87], [-4.1, 6.3, 42.62], [-6.77, 5.85, 42.01], [-3.81, 0.73, 41.76], [-6.01, 6.79, 39.5], [-3.06, 1.67, 39.25], [-2.88, 8.09, 38.64], [-4.24, 6.02, 37.36], [-4.25, 3.18, 36.9], [-3.93, 0.27, 36.37], [-5.53, 7.43, 35.23], [-5.67, 4.72, 34.74], [-2.45, 8.53, 34.08], [-7.39, 8.0, 47.01], [-4.37, 2.99, 46.24], [-7.09, 2.48, 46.1], [-8.49, 0.43, 44.81], [-8.44, 6.67, 44.22], [-5.54, 1.48, 43.87], [-6.94, 8.58, 42.62], [-9.6, 8.14, 42.01], [-6.65, 3.02, 41.76], [-8.85, 9.07, 39.5], [-5.9, 3.96, 39.25], [-5.69, 1.25, 38.47], [-7.2, 8.32, 37.39], [-7.02, 5.46, 37.03], [-7.12, 2.67, 36.4], [-8.43, 0.44, 35.11], [-8.14, 6.68, 34.81], [-5.2, 1.96, 34.32], [-10.23, 1.14, 47.01], [-7.21, 5.28, 46.24], [-9.93, 4.76, 46.1], [-11.33, 2.71, 44.81], [-11.28, 8.96, 44.22], [-8.38, 3.77, 43.87], [-9.78, 1.73, 42.62], [-1.09, 1.28, 42.01], [-9.49, 5.3, 41.76], [-0.33, 2.22, 39.5], [-8.74, 6.24, 39.25], [-8.56, 3.5, 38.67], [-9.9, 1.44, 37.38], [-9.91, 7.73, 36.92], [-9.65, 4.81, 36.45], [-11.21, 2.83, 35.25], [-11.21, 0.1, 34.79], [-8.27, 3.95, 34.16]], "largest_force_eV_per_A": 0.051}, "notes_on_the_results": {"warnings": ["The calculated cell of GeSe differs in shape from its measured one by over 5%, so the fit and the strains may not be the real crystal's."]}, "run_times": ["structure search with the learned potential PET-MAD and D3 (192 atoms): 380 s on 16 vCPUs (AMD EPYC).", "r²SCAN+rVV10 potentials and edges of a bulk crystal in our DFT code (8 atoms): 7 s on 16 vCPUs (AMD EPYC).", "HSE06 band edges of a bulk crystal in our DFT code (8 atoms): 10 s on 16 vCPUs (AMD EPYC).", "r²SCAN+rVV10 relaxation of a slab in our DFT code, 3 runs (72 to 192 atoms): 78 to 860 s each on 16 vCPUs (AMD EPYC).", "r²SCAN+rVV10 single point of a slab in our DFT code (192 atoms): 830 s on 60 vCPUs (Intel Xeon).", "r²SCAN+rVV10 single point of a slab in our DFT code, 2 runs (72 to 120 atoms): 78 to 299 s each on 16 vCPUs (AMD EPYC, Intel Xeon)."]}